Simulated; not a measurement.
{"formula": "La6AuAl2", "space_group": "P-62m", "property": "orbital make-up of the electronic states", "method": {"name": "r²SCAN, with Löwdin's projections of the states", "program": "our DFT code", "known_error": "In our tests on 61 crystals, our DFT code and VASP agreed within 0.05 eV on a centre and 1 point on a share nine times in ten, but another choice of orbitals often changes a share by 10 to 60% of itself, and typically moves a centre by 0.1 eV, or by 0.3 for an early metal's d and 0.7 for a metal's p."}, "notes": ["Our DFT code projects the states on free atoms' orbitals, made orthogonal by Löwdin's method, and our own script averages over energy, so counts and shares are approximate.", "A shell's centre is the mean energy of the middle 80% of its filled states, over all its element's atoms, and its marks are the means around their 10% and 90% points. Its count includes its share of the bonds, so a formally empty shell has one too.", "Energies are from the Fermi level, and states are counted down to −12 eV, or −17 for La 5d and Al 3p. A shell may have gaps between its marks, so its centre is a mean and needn't be a level. Weight in a distant band can pull a mark far out, and the centre too.", "Densities of states are of both spins, and are converged to about 5%, except beside narrow peaks and in dips. Those at the Fermi level are averaged over about 0.1 eV, so beside a steep edge they take in its tail.", "The rest of the states lies in shells that aren't named, such as most elements' outer s, or in no orbital, as between the atoms. Most metals' empty p shells aren't projected on, so their neighbours' counts and shares take in part of that weight.", "The d shell of La is wide enough to take in part of the neighbours' states, so its weight in the filled states and at the Fermi level can be too high.", "The f shell of La is empty in the free atom, so its count is mixed in from other states, and its weight in the filled states and at the Fermi level depends much on the projection.", "These states are calculated without spin–orbit coupling, which would split Au 5d."], "caution": "The crystal's structure or ground state is in some doubt; see the notes after the results.", "values": {"filled_shells": {"La 5d": {"electrons_per_atom": 2.3, "centre_eV": -1.21, "lower_mark_eV": -4.4, "upper_mark_eV": -0.2}, "La 4f": {"electrons_per_atom": 0.1, "centre_eV": -0.86, "lower_mark_eV": -4.1, "upper_mark_eV": -0.1}, "Au 5d": {"electrons_per_atom": 9.4, "centre_eV": -5.07, "lower_mark_eV": -5.2, "upper_mark_eV": -4.9}, "Al 3p": {"electrons_per_atom": 2.0, "centre_eV": -1.19, "lower_mark_eV": -2.3, "upper_mark_eV": -0.3}}, "states_at_the_fermi_level_per_eV_per_atom": 1.19, "mean_states_per_eV_per_atom_in_ranges_from_the_fermi_level": {"−1.5 to 0 eV": 1.06, "−0.3 to 0 eV": 1.25, "0 to 0.3 eV": 0.96, "0 to 1.5 eV": 1.2}, "shares_at_the_fermi_level_percent": {"La 5d": 65, "Al 3p": 15, "La 4f": 8, "Au 5d": 1, "the rest": 12}, "states_at_the_fermi_level_per_eV_per_atom_of_its_element": {"La 5d": 1.16, "La 4f": 0.14, "Au 5d": 0.06, "Al 3p": 0.8}}, "structure": {"cell": {"a": 9.041, "c": 3.931}, "sites": [["La", "3f", 0.403, 0, 0], ["La", "3g", 0.7359, 0, 0.5], ["Au", "1a", 0, 0, 0], ["Al", "2d", "1/3", "2/3", 0.5]], "relaxed_in": "r²SCAN", "starting_structure": "a calculated one from the Alexandria database"}, "ground_state": {"method": "r²SCAN", "program": "our DFT code", "energy_above_hull_meV_per_atom": 62, "magnetic_order": "ferromagnetic", "kind_of_order_is_decided_in_this_method": false}, "notes_on_the_results": {"notes": ["Within 1.5 eV of the Fermi level the density of states, per eV and atom and averaged over about 0.1 eV, is highest (2.06) at the upper end of that range. Within 1.5 eV of the Fermi level it is lowest (0.73) at −1.00 eV.", "The remaining notes are on the crystal's structure and ground state.", "The magnetic order is undecided, since the lowest states are too close to rank with confidence. DFT often gives a metal weak moments that the real one lacks, so this one's may not be real.", "In its magnetic order, a distortion shifts atoms by up to 0.02 Å, which is averaged out in the structure that is given."]}, "run_times": {"this_property": ["Our DFT code, r²SCAN single point with density of states, 2 runs (9 atoms, 225 k-points, 1,377-point k-mesh for the density of states, spin-polarised): 2.1 to 2.4 min each on 16 vCPUs (AMD EPYC)."]}}